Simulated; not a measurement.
{"formula": "K2TeI4Cl2", "space_group": "C2/m", "property": "effective masses", "method": {"name": "r²SCAN+rVV10 without spin–orbit coupling or phonons, as the bare bands' conductivity masses, averaged over each edge's carriers at 300 K", "program": "The DFT code and BoltzTraP2 26.3.1", "known_error": "In our tests against HSE06 with spin–orbit coupling, r²SCAN's mean masses were 8% off for the electrons of 12 semiconductors and 13% off for the holes of nine, which were mostly too light."}, "notes": ["A carrier's mass is the harmonic mean over directions.", "The distance to the next band is the least at one k-point, among the states within 0.1 eV of the edge.", "Spin–orbit coupling on its heavy atoms can change the masses markedly.", "Coordinates of k are in the reciprocal axes of the conventional cell.", "The remaining notes are on the crystal's structure and ground state.", "The gap of a halide in r²SCAN+rVV10 is typically 25 to 35% too narrow, by our tests.", "With spin–orbit coupling a gap in r²SCAN+rVV10 is usually too narrow, so it needn't be nearer the real one than the gap without."], "values": {"electron_mass_mₑ": 0.41, "electron_masses_by_direction_mₑ": {"along b": 0.24, "at 15° from c": 0.47, "at 15° from the normal to the bc plane": 0.99}, "electron_density_of_states_mass_mₑ": 0.47, "effective_density_of_conduction_states_at_300_K_per_cm3": 8e+18, "conduction_bottom_at": "zone-boundary point k = (1, 0, −0.5)", "distance_to_the_next_conduction_band_eV": 0.89, "hole_mass_mₑ": 1.2, "hole_masses_by_direction_mₑ": {"along b": 0.7, "at 2° from c": 0.91, "at 2° from the normal to the bc plane": 25}, "hole_density_of_states_mass_mₑ": 3.5, "effective_density_of_valence_states_at_300_K_per_cm3": 1.6e+20, "valence_top_at": "zone-boundary point k = (0.5, 0.5, −0.5)", "distance_to_the_next_valence_band_eV": 0.39}, "structure": {"cell": {"a": 13.03, "b": 8.097, "c": 8.088, "beta": 128.96}, "sites": [["K", "4i", 0.2504, 0, 0.7921], ["Te", "2a", 0, 0, 0], ["I", "8j", 0.0388, 0.2556, 0.2923], ["Cl", "4i", 0.2461, 0, 0.1802]], "relaxed_in": "r²SCAN+rVV10", "starting_structure": "a calculated one, made by putting other elements into a structure from the Materials Project or the Crystallography Open Database and relaxing it with the learned potential PET-OMat"}, "ground_state": {"method": "r²SCAN+rVV10", "program": "dft", "energy_above_hull_meV_per_atom": 33, "magnetic_order": "none"}, "run_times": {"this_property": ["r²SCAN+rVV10 single point with band energies, 6 runs (9 atoms, 3×3×3 k-mesh): from 11 s (bands at 48 k-points) to 19 s (bands at 264 k-points) on 16 vCPUs (Intel Xeon), summing to 94 s.", "r²SCAN+rVV10 single point with band energies (9 atoms, 3×3×3 k-mesh, bands at 1 k-point): 13 s on 4 vCPUs (Intel Xeon).", "BoltzTraP2, band interpolation and Boltzmann transport (9 atoms, 3 bands, 770 irreducible k-points): 20 s on 4 vCPUs (AMD EPYC).", "Together these used 27 vCPU-minutes."]}}